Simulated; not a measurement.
{"formula": "RbNaMnBr4", "space_group": "P2_1/m", "property": "band gap", "method": {"name": "HSE06, without phonons or spin–orbit coupling", "program": "dft"}, "notes": ["Excitations within a partly filled d shell can absorb light far below this gap.", "The remaining notes are on the crystal's structure and ground state.", "r²SCAN+U+rVV10 can choose the wrong magnetic order, or give one to a crystal that really has none."], "values": {"band_gap_eV": 4.62, "gap_type": "direct", "valence_top_at": "Γ", "conduction_bottom_at": "Γ", "least_direct_gap_eV": 4.62, "sizes_of_the_largest_moments_within_atomic_spheres_μB": {"Mn": 4.39}}, "structure": {"cell": {"a": 7.05, "b": 7.369, "c": 9.074, "beta": 107.24}, "sites": [["Rb", "2e", 0.2315, 0.25, 0.053], ["Na", "2e", 0.2201, 0.25, 0.5556], ["Mn", "2e", 0.7692, 0.25, 0.6714], ["Br", "2e", 0.5343, 0.25, 0.408], ["Br", "2e", 0.5888, 0.25, 0.8698], ["Br", "4f", -0.0157, 0.4937, 0.28]], "relaxed_in": "r²SCAN+U+rVV10 (U = 1.7 eV on Mn)", "starting_structure": "a calculated one, made by putting other elements into a structure from the Materials Project or the Crystallography Open Database and relaxing it with the learned potential PET-OMat"}, "ground_state": {"method": "r²SCAN+U+rVV10", "program": "dft", "energy_above_hull_meV_per_atom": 60, "band_gap_eV": 4.02, "magnetic_order": "antiferromagnetic"}, "notes_on_the_results": {"on_the_method": {"known_error": "We have no test on such salts of divalent manganese, and in our tests on ten ionic halides without moments, to which it gave 4 to 6 eV, HSE06 was 1.1 to 2.6 eV narrower than the measured band gap."}}, "run_times": {"this_property": ["HSE06 single point with band energies (14 atoms, 18 k-points, bands at 6 k-points, spin-polarised): 53 s on 16 vCPUs (Intel Xeon)."]}}